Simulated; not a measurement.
{"formula": "SrCuSbS3", "space_group": "P2_1/m", "property": "Mössbauer parameters", "of": {"nucleus": "121Sb"}, "method": {"name": "r²SCAN", "program": "dft", "known_error": "In our tests its isomer shifts missed 16 measured ones by 0.5 mm/s on average, and its quadrupole couplings missed 83 measured ones of various elements, three of them Sb's, by 10% in the median."}, "notes": ["The parameters are for atoms at rest. Velocities are for the γ ray of 37.13 keV. The coupling is eQVzz, for the ground level's tabulated quadrupole moment Q of −543 mb (Stone, IAEA, INDC(NDS)-0833, 2021).", "The isomer shift is against InSb, from the density at the nucleus by a straight line that is fitted to the measured shifts of 16 sites. In our tests that line put InSb itself at +0.47 mm/s, and not at zero. How well it ranks similar crystals hasn't been tested.", "Spin–orbit coupling is left out, which can move the gradients at and beside Sb. In our tests it moved some heavy elements' by next to nothing, and Bi's in Bi₂Se₃ by over half.", "The remaining notes are on the crystal's structure and ground state.", "r²SCAN puts Cu's and Ag's filled d levels too high, so such a compound's gap is typically 0.6 to 1.1 eV too narrow, and can close."], "values": {"sites": {"Sb": {"isomer_shift_mm_per_s": -9.19, "quadrupole_coupling_mm_per_s": 2.32, "Vzz_1e21_V_per_m2": -5.29, "asymmetry": 0.23, "Vzz_axis": "towards a neighbouring S"}}}, "structure": {"cell": {"a": 8.35, "b": 3.933, "c": 8.609, "beta": 103.45}, "sites": [["Sr", "2e", 0.183, 0.25, 0.2393], ["Cu", "2e", 0.0802, 0.25, 0.5842], ["Sb", "2e", 0.6675, 0.25, 0.1638], ["S", "2e", 0.1089, 0.25, 0.8659], ["S", "2e", 0.5661, 0.25, 0.8347], ["S", "2e", 0.7895, 0.25, 0.4878]], "relaxed_in": "r²SCAN", "starting_structure": "a calculated one from the Alexandria database"}, "ground_state": {"method": "r²SCAN", "program": "dft", "energy_above_hull_meV_per_atom": 85, "magnetic_order": "none"}, "notes_on_the_results": {"notes": ["By Löwdin's projections, Sb's valence shell holds 1.94 s and 2.21 p electrons, of which the p orbital along the axis of Vzz holds 0.76 electrons, and the two across it 0.73 each on average. These counts move charge from anions to cations, so they compare only between sites with like neighbours, and to about 0.03 electron. In our tests an imbalance of under 0.2 electron followed the gradient poorly. In a few test crystals an s electron was worth about −19 mm/s of shift, and a p electron +1.", "The remaining notes are on the crystal's structure and ground state.", "Another structure of this formula, one built by analogy with a form of BaCuSbS₃, in space group Pbam, lies 82 meV per atom below the crystal."]}, "run_times": {"this_property": ["r²SCAN single point with electric field gradients (12 atoms, 150 k-points): 24 s on 4 vCPUs (AMD EPYC).", "r²SCAN single point (12 atoms, 150 k-points): 32 s on 4 vCPUs (AMD EPYC).", "Together these used 3.7 vCPU-minutes."]}}